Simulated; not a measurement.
{"formula": "HfPdSn", "space_group": "F-43m", "property": "band gap under pressure", "method": {"name": "r²SCAN, from cells of slightly less and more volume with the shape and atoms relaxed, at 0 K", "program": "dft", "known_error": "In our tests of r²SCAN on nine mostly stiff crystals without moments, the gap's dE/d ln V was on average 1.0 eV from the measured one and its dE/dP 7 meV per GPa, though a soft crystal's error per GPa can be many times that."}, "notes": ["The slopes leave out spin–orbit coupling, which can change them.", "The remaining notes are on the crystal's structure and ground state.", "In an intermetallic compound, boride, carbide or silicide of a transition metal, the gap in r²SCAN can be too wide as well as too narrow."], "caution": "Some of these results are doubtful; see the notes after them.", "values": {"gap_slope_with_pressure_meV_per_GPa": 5.2, "gap_slope_with_log_volume_eV": -0.71, "least_direct_gap_slope_with_log_volume_eV": -0.42, "hydrostatic_bulk_modulus_GPa": 135}, "structure": {"cell": {"a": 6.323}, "sites": [["Hf", "4a", 0, 0, 0], ["Pd", "4c", 0.25, 0.25, 0.25], ["Sn", "4b", 0.5, 0.5, 0.5]], "relaxed_in": "r²SCAN", "starting_structure": "a measured one from the Crystallography Open Database"}, "ground_state": {"method": "r²SCAN", "program": "dft", "energy_above_hull_meV_per_atom": 0, "band_gap_eV": 0.48, "band_gap_with_spin_orbit_eV": 0.48, "magnetic_order": "none"}, "notes_on_the_results": {"notes": ["With 2% less and more volume (steps of 0.02 in ln V), and the shape and atoms relaxed, the pressure changes by +2.83 and −2.58 GPa, which is a bulk modulus of 135 GPa.", "The r²SCAN gap changes by +14 meV when squeezed and by −14 meV when stretched, so dE/d ln V is −0.71 eV and dE/dP is 5.2 meV per GPa.", "The least direct gap changes by +8 meV when squeezed and by −9 meV when stretched, so its dE/d ln V is −0.42 eV and its dE/dP is 3.1 meV per GPa.", "A slope of under 1 eV in the volume is within the method's error, so even its sign is unsure."]}, "run_times": {"this_property": ["r²SCAN relaxation in a fixed cell, 3 runs (3 atoms, 9×9×9 k-mesh, 1 step): 6 to 7 s each on 4 vCPUs (AMD EPYC), summing to 20 s.", "r²SCAN single point with band energies, 3 runs (3 atoms, 7×7×7 k-mesh, bands at 33 k-points): 4 s each on 4 vCPUs (AMD EPYC), summing to 12 s.", "Together these used 2.1 vCPU-minutes."]}}